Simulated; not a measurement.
{"formula": "BeBr2", "space_group": "Ibam", "property": "surface energy and band edges", "of": {"face": "(1 1 0)", "termination": "Br, with Br at 1.13 Å and 2 Be at 1.62 Å beneath it as cut"}, "method": {"name": "r²SCAN+rVV10 on a slab, with HSE06 for the band edges that are marked so", "program": "dft", "known_error": "In our tests on ten faces, ionisation energies were on average 0.4 eV off in HSE06 and 0.8 in r²SCAN, and up to 1.1 and 1.7 too low (MgO), and seven faces' affinities 0.3 and 0.4 eV off on average, and up to 0.9 and 1.2; the surface energy is untested."}, "notes": ["Layers, chains or molecules can stay where the learned potential left them, with forces under the limit, so the outer atoms' moves are unsure.", "The cut breaks no bond between nearest neighbours.", "The slab is bare and stoichiometric. A learned potential (PET-OMat) chose its cut and starting positions, from which r²SCAN+rVV10 relaxed it, with its middle held. A reconstruction may have been missed.", "The remaining notes are on the crystal's structure and ground state.", "The gap of a halide in r²SCAN+rVV10 is typically 25 to 35% too narrow, by our tests."], "caution": "The crystal's structure or ground state is in some doubt; see the notes after the results.", "values": {"surface_energy_J_per_m2": 0.1, "ionisation_energy_eV": 7.3, "electron_affinity_eV": 1.47, "ionisation_energy_hse06_eV": 7.8, "electron_affinity_hse06_eV": 1.26, "gap_at_face_eV": 5.84, "tensile_surface_stress_averaged_over_directions_N_per_m": 0.0, "outer_atoms_move_out_from_slab_middle_A": {"Br": 0.03}}, "structure": {"cell": {"a": 5.492, "b": 10.362, "c": 5.52}, "sites": [["Be", "4a", 0, 0, 0.25], ["Br", "8j", 0.2185, 0.1162, 0]], "relaxed_in": "r²SCAN+rVV10", "starting_structure": "a measured one from the Crystallography Open Database", "slab": {"atoms": 30, "thickness_A": 24.3, "surface_cell": {"a": 5.52, "b": 6.48, "gamma": 64.8}}}, "ground_state": {"method": "r²SCAN+rVV10", "program": "dft", "energy_above_hull_meV_per_atom": 0, "magnetic_order": "none"}, "notes_on_the_results": {"notes": ["The remaining notes are on the crystal's structure and ground state.", "Learned potentials relaxed some other structures of this formula and put them higher, and DFT didn't calculate them, so one may still be lower."]}, "run_times": {"this_property": ["The learned potential PET-OMat, first guess at the structure, which DFT may not use (6 atoms): 7 s on 4 vCPUs (AMD EPYC).", "The learned potential PET-OMat, screening and relaxations of candidate slabs, 3 runs (at most 128 atoms): from 36 s to 70 s (both of those: 1 face) on 16 vCPUs (AMD EPYC), summing to 2.9 min.", "r²SCAN+rVV10 relaxation in a fixed cell, 6 runs (cell with vacuum): from 7 s (18 atoms, 9 k-points, 4 steps) to 91 s (36 atoms, 6 k-points, 4 steps) on 16 vCPUs (Intel Xeon), summing to 2.9 min.", "r²SCAN+rVV10 single point, 9 runs: from 11 s (6 atoms, 80 k-points) to 49 s (36 atoms, 3 k-points, cell with vacuum) on 4 vCPUs, summing to 3.9 min.", "r²SCAN+rVV10 single point, 3 runs (cell with vacuum): from 15 s (30 atoms, 16 k-points) to 62 s (54 atoms, 8 k-points) on 16 vCPUs (Intel Xeon), summing to 1.8 min.", "r²SCAN+rVV10 single point with band energies, 3 runs (cell with vacuum): from 30 s (24 atoms, 16 k-points, bands at 28 k-points) to 55 s (54 atoms, 8 k-points, bands at 18 k-points) on 16 vCPUs (Intel Xeon), summing to 2.1 min.", "r²SCAN+rVV10 single point with band energies, 2 runs (6 atoms, bands at 1 k-point): 9 s (32 k-points) and 9 s (48 k-points) on 4 vCPUs (AMD EPYC).", "HSE06 single point with band energies (6 atoms, 32 k-points, bands at 3 k-points): 6 s on 16 vCPUs (Intel Xeon).", "HSE06 single point, 3 runs (cell with vacuum): from 25 s (18 atoms, 9 k-points) to 86 s (36 atoms, 3 k-points) on 16 vCPUs (Intel Xeon), summing to 2.3 min.", "Together these used 3.5 vCPU-hours.", "These runs were for 3 cuts of its faces together."]}}